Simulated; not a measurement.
{"series": "CH3*, on the clean faces of conductors", "what_changes": "the face", "about": "These values are gathered from the members' own records, and the series may have further members that aren't given here. A pair of members is compared in the methods that have both. The methods disagree on it if two put it in opposite orders, each by more than any stated margin, and it's otherwise too close to tell if one is within that margin. Signs are counted likewise. A percentage is null where the mean size is within the margin. Agreement between methods doesn't show that they're right.", "quantities": [{"quantity": "the energy of CH3(g) → CH3*, in eV", "methods_and_checks": ["Plane-wave PAW DFT. rev-vdW-DF2 made the structures and vibrations, from starts that learned potentials proposed, and r²SCAN+rVV10, optB88-vdW and RPBE are single points on those structures. optB88-vdW is close kin to rev-vdW-DF2, so their agreement shows little, and RPBE has no dispersion, so it binds large fragments too weakly. A star marks what is adsorbed. Each fragment is alone in its cell on a clean face, where a film that grows is crowded and rough. Energies are electronic, with no zero-point energy unless they say so. Against 9 binding energies of H, O and small molecules on Ru, Rh and Ir, derived from measurements, the mean absolute error was 0.33 eV (29% of the mean size) in rev-vdW-DF2, 0.49 (43%) in r²SCAN+rVV10, 0.33 (29%) in optB88-vdW and 0.29 (25%) in RPBE. In rev-vdW-DF2, all of them were too strong. RPBE's error is mostly that of NH₃ and two alkanes, which it binds too weakly or not at all. In rev-vdW-DF2, 7 differences between them of over 0.2 eV (0.61 on average) were 25% off, and 100% had the right sign. So rev-vdW-DF2 missed our pass mark (0.2 eV and 25%, with differences under 50% off and 85% right in sign). Trends between faces are barely tested. No measured case had a halogen, a precursor or a large ligand, or was on Mo or a compound."], "members": [{"member": "Al₃Sc(111)", "rev-vdW-DF2": -2.17, "r²SCAN+rVV10": -2.07, "optB88-vdW": -2.15, "RPBE": -1.66}, {"member": "Al₃Ta(110)", "rev-vdW-DF2": -2.13, "r²SCAN+rVV10": -1.94, "optB88-vdW": -2.14, "RPBE": -1.8}, {"member": "Al₃Ti(110)", "rev-vdW-DF2": -1.94, "r²SCAN+rVV10": -1.76, "optB88-vdW": -1.95, "RPBE": -1.61}, {"member": "C49-TiSi₂(021)", "rev-vdW-DF2": -2.7, "r²SCAN+rVV10": -2.68, "optB88-vdW": -2.64, "RPBE": -2.16}, {"member": "C54-TiSi₂(111)", "rev-vdW-DF2": -2.18, "r²SCAN+rVV10": -2.09, "optB88-vdW": -2.11, "RPBE": -1.72}, {"member": "C54-TiSi₂(131)", "rev-vdW-DF2": -2.33, "r²SCAN+rVV10": -2.25, "optB88-vdW": -2.3, "RPBE": -1.8}, {"member": "CoAl(110)", "rev-vdW-DF2": -2.3, "r²SCAN+rVV10": -2.32, "optB88-vdW": -2.18, "RPBE": -1.69}, {"member": "CoSi(100)", "rev-vdW-DF2": -2.3, "r²SCAN+rVV10": -2.27, "optB88-vdW": -2.23, "RPBE": -1.78}, {"member": "CoSi₂(110)", "rev-vdW-DF2": -2.29, "r²SCAN+rVV10": -2.22, "optB88-vdW": -2.28, "RPBE": -1.82}, {"member": "CoSi₂(111)", "rev-vdW-DF2": -2.35, "r²SCAN+rVV10": -2.34, "optB88-vdW": -2.32, "RPBE": -1.9}, {"member": "CsCl-type RuSi(110)", "rev-vdW-DF2": -1.84, "r²SCAN+rVV10": -1.68, "optB88-vdW": -1.8, "RPBE": -1.34}, {"member": "Cu(111)", "rev-vdW-DF2": -1.63, "r²SCAN+rVV10": -1.7, "optB88-vdW": -1.55, "RPBE": -1.05}, {"member": "D0₂₃-ZrAl₃(110)", "rev-vdW-DF2": -2.19, "r²SCAN+rVV10": -2.03, "optB88-vdW": -2.19, "RPBE": -1.84}, {"member": "HfN(100)", "rev-vdW-DF2": -2.48, "r²SCAN+rVV10": -2.57, "optB88-vdW": -2.55, "RPBE": -2.18}, {"member": "HfSi(210)", "rev-vdW-DF2": -1.97, "r²SCAN+rVV10": -1.85, "optB88-vdW": -1.88, "RPBE": -1.33}, {"member": "Ir(100)", "rev-vdW-DF2": -2.37, "r²SCAN+rVV10": -2.38, "optB88-vdW": -2.26, "RPBE": -1.74}, {"member": "Ir(111)", "rev-vdW-DF2": -2.22, "r²SCAN+rVV10": -2.16, "optB88-vdW": -2.19, "RPBE": -1.69}, {"member": "Ir(211)", "rev-vdW-DF2": -2.71, "r²SCAN+rVV10": -2.73, "optB88-vdW": -2.6, "RPBE": -2.18}, {"member": "IrAl(110)", "rev-vdW-DF2": -2.04, "r²SCAN+rVV10": -1.93, "optB88-vdW": -1.99, "RPBE": -1.58}, {"member": "IrSi(011)", "rev-vdW-DF2": -2.7, "r²SCAN+rVV10": -2.71, "optB88-vdW": -2.66, "RPBE": -2.3}, {"member": "MnP-type RhSi(011)", "rev-vdW-DF2": -2.63, "r²SCAN+rVV10": -2.59, "optB88-vdW": -2.62, "RPBE": -2.25}, {"member": "Mo(110)", "rev-vdW-DF2": -2.68, "r²SCAN+rVV10": -2.65, "optB88-vdW": -2.58, "RPBE": -2.04}, {"member": "Mo(111)", "rev-vdW-DF2": -2.44, "r²SCAN+rVV10": -2.43, "optB88-vdW": -2.38, "RPBE": -1.88}, {"member": "Mo(321)", "rev-vdW-DF2": -2.82, "r²SCAN+rVV10": -2.82, "optB88-vdW": -2.76, "RPBE": -2.34}, {"member": "Mo₅Si₃(110)", "rev-vdW-DF2": -2.36, "r²SCAN+rVV10": -2.26, "optB88-vdW": -2.3, "RPBE": -1.79}, {"member": "NbSi₂(10-12)", "rev-vdW-DF2": -2.55, "r²SCAN+rVV10": -2.52, "optB88-vdW": -2.48, "RPBE": -2.03}, {"member": "Ni(111)", "rev-vdW-DF2": -2.19, "r²SCAN+rVV10": -2.16, "optB88-vdW": -2.07, "RPBE": -1.49}, {"member": "NiAl(100)", "rev-vdW-DF2": -2.71, "r²SCAN+rVV10": -2.61, "optB88-vdW": -2.72, "RPBE": -2.31}, {"member": "NiAl(110)", "rev-vdW-DF2": -1.69, "r²SCAN+rVV10": -1.69, "optB88-vdW": -1.59, "RPBE": -1.12}, {"member": "NiSi₂(111)", "rev-vdW-DF2": -2.7, "r²SCAN+rVV10": -2.71, "optB88-vdW": -2.69, "RPBE": -2.29}, {"member": "Ni₂Al₃(10-11)", "rev-vdW-DF2": -2.63, "r²SCAN+rVV10": -2.53, "optB88-vdW": -2.64, "RPBE": -2.27}, {"member": "Pt(111)", "rev-vdW-DF2": -2.28, "r²SCAN+rVV10": -2.24, "optB88-vdW": -2.25, "RPBE": -1.75}, {"member": "PtSi(011)", "rev-vdW-DF2": -3.03, "r²SCAN+rVV10": -3.08, "optB88-vdW": -2.99, "RPBE": -2.65}, {"member": "Rh(100)", "rev-vdW-DF2": -2.21, "r²SCAN+rVV10": -2.2, "optB88-vdW": -2.13, "RPBE": -1.59}, {"member": "Rh(111)", "rev-vdW-DF2": -2.13, "r²SCAN+rVV10": -2.13, "optB88-vdW": -1.99, "RPBE": -1.41}, {"member": "Rh(211)", "rev-vdW-DF2": -2.43, "r²SCAN+rVV10": -2.4, "optB88-vdW": -2.35, "RPBE": -1.88}, {"member": "RhAl(110)", "rev-vdW-DF2": -1.93, "r²SCAN+rVV10": -1.9, "optB88-vdW": -1.83, "RPBE": -1.36}, {"member": "Ru(0001)", "rev-vdW-DF2": -2.48, "r²SCAN+rVV10": -2.46, "optB88-vdW": -2.33, "RPBE": -1.78}, {"member": "Ru(10-11)", "rev-vdW-DF2": -2.65, "r²SCAN+rVV10": -2.65, "optB88-vdW": -2.5, "RPBE": -1.96}, {"member": "Ru(10-15)", "rev-vdW-DF2": -2.63, "r²SCAN+rVV10": -2.6, "optB88-vdW": -2.55, "RPBE": -2.11}, {"member": "RuAl(100)", "rev-vdW-DF2": -2.35, "r²SCAN+rVV10": -2.12, "optB88-vdW": -2.38, "RPBE": -2.03}, {"member": "RuAl(110)", "rev-vdW-DF2": -2.2, "r²SCAN+rVV10": -2.17, "optB88-vdW": -2.08, "RPBE": -1.58}, {"member": "ScSi(010)", "rev-vdW-DF2": -2.32, "r²SCAN+rVV10": -2.22, "optB88-vdW": -2.34, "RPBE": -1.9}, {"member": "TiN(100)", "rev-vdW-DF2": -1.82, "r²SCAN+rVV10": -1.85, "optB88-vdW": -1.88, "RPBE": -1.46}, {"member": "TiSi(210)", "rev-vdW-DF2": -2.07, "r²SCAN+rVV10": -1.92, "optB88-vdW": -1.98, "RPBE": -1.43}, {"member": "Ti₅Si₃(0001)", "note": "It has no spin in r²SCAN+rVV10, which would make the slab a stronger magnet. Its energy includes rev-vdW-DF2's change with spin less the clean slab's, of -0.03 eV. It had the program's warning on its electronic state: unconfirmed state.", "rev-vdW-DF2": -3.22, "r²SCAN+rVV10": -3.15, "optB88-vdW": -3.12, "RPBE": -2.5}, {"member": "W(110)", "rev-vdW-DF2": -2.71, "r²SCAN+rVV10": -2.76, "optB88-vdW": -2.58, "RPBE": -2.09}, {"member": "ZrSi₂(021)", "rev-vdW-DF2": -2.82, "r²SCAN+rVV10": -2.79, "optB88-vdW": -2.76, "RPBE": -2.29}, {"member": "hexagonal MoSi₂(10-11)", "rev-vdW-DF2": -2.48, "r²SCAN+rVV10": -2.46, "optB88-vdW": -2.43, "RPBE": -2.06}, {"member": "tetragonal MoSi₂(110)", "rev-vdW-DF2": -2.06, "r²SCAN+rVV10": -1.9, "optB88-vdW": -2.0, "RPBE": -1.48}, {"member": "tetragonal MoSi₂(112)", "rev-vdW-DF2": -2.84, "r²SCAN+rVV10": -2.8, "optB88-vdW": -2.82, "RPBE": -2.48}, {"member": "tetragonal WSi₂(112)", "rev-vdW-DF2": -2.9, "r²SCAN+rVV10": -2.87, "optB88-vdW": -2.87, "RPBE": -2.54}, {"member": "β-Mo₂N(001)", "rev-vdW-DF2": -2.27, "r²SCAN+rVV10": -2.2, "optB88-vdW": -2.22, "RPBE": -1.65}, {"member": "γ-TiAl(110)", "rev-vdW-DF2": -1.87, "r²SCAN+rVV10": -1.69, "optB88-vdW": -1.89, "RPBE": -1.57}, {"member": "δ-Ni₂Si(100)", "rev-vdW-DF2": -2.18, "r²SCAN+rVV10": -2.15, "optB88-vdW": -2.11, "RPBE": -1.64}, {"member": "ε-TaN(10-11)", "rev-vdW-DF2": -2.75, "r²SCAN+rVV10": -2.74, "optB88-vdW": -2.77, "RPBE": -2.31}, {"member": "η₂-CuAl(001)", "rev-vdW-DF2": -2.46, "r²SCAN+rVV10": -2.31, "optB88-vdW": -2.5, "RPBE": -2.09}, {"member": "θ-CuAl₂(001)", "rev-vdW-DF2": -2.27, "r²SCAN+rVV10": -2.11, "optB88-vdW": -2.3, "RPBE": -1.95}, {"member": "θ-CuAl₂(101)", "rev-vdW-DF2": -2.19, "r²SCAN+rVV10": -2.18, "optB88-vdW": -2.18, "RPBE": -1.79}], "agreement": {"margin": 0.05, "all methods but RPBE": {"on_each_member's_sign": {"agree": 59, "disagree": 0}, "on_each_pair's_order": {"agree": 1398, "disagree": 55, "too_close_to_tell": 258}}, "all methods": {"on_each_member's_sign": {"agree": 59, "disagree": 0}, "on_each_pair's_order": {"agree": 1316, "disagree": 126, "too_close_to_tell": 269}}, "r²SCAN+rVV10 against rev-vdW-DF2": {"on_each_member's_sign": {"agree": 59, "disagree": 0}, "on_each_pair's_order": {"agree": 1474, "disagree": 12, "too_close_to_tell": 225}, "mean_difference": 0.0524, "mean_absolute_difference_as_percent_of_the_mean_size": 2.7, "mean_absolute_difference_in_changes_between_members_as_percent_of_their_mean_size": 20.6}, "optB88-vdW against rev-vdW-DF2": {"on_each_member's_sign": {"agree": 59, "disagree": 0}, "on_each_pair's_order": {"agree": 1470, "disagree": 5, "too_close_to_tell": 236}, "mean_difference": 0.0485, "mean_absolute_difference_as_percent_of_the_mean_size": 2.5, "mean_absolute_difference_in_changes_between_members_as_percent_of_their_mean_size": 16.1}, "RPBE against rev-vdW-DF2": {"on_each_member's_sign": {"agree": 59, "disagree": 0}, "on_each_pair's_order": {"agree": 1394, "disagree": 60, "too_close_to_tell": 257}, "mean_difference": 0.5, "mean_absolute_difference_as_percent_of_the_mean_size": 21.1, "mean_absolute_difference_in_changes_between_members_as_percent_of_their_mean_size": 36.0}}}]}